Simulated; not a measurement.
{"material": "amorphous Si₂₅Ge₂₃Te₅₂", "family": "selector and phase-change alloys", "design": {"base": "Te", "second": "Ge", "second_percent": 23, "third": "Si", "third_percent": 25, "fourth": null, "fourth_percent": 0}, "nominal_atomic_percent": {"Ge": 23.0, "Si": 25.0, "Te": 52.0}, "method": "A learned potential (a NEP) cooled 6 melts of about 100 atoms (starting temperature 1200 K) at 0.7 K/ps, under 0.3 GPa, and another, PET-MAD, annealed them. r²SCAN+rVV10 then relaxed each glass's atoms and volume at 0 K. The melts were cooled under a load, which was chosen to bring six trial glasses near their measured densities. So fast a quench leaves more disorder than a real glass has, and the composition may really crystallise or unmix. VASP then calculated the cells in r²SCAN+rVV10 at one k-point, without spin. A cell counts as relaxed if no force is over 0.15 eV/Å. A learned potential proposes how the ions follow a strain or a field, and directions in which it slides are pinned. That can leave one cell's modulus a fifth too high. The moduli are Voigt's averages, an upper bound. Neighbours are counted within 0.4 Å of the sum of their covalent radii but not across four-membered rings, and their means are over the atoms. The mean bond length averages each kind of bond's median. The formation energy is from the elements' crystals and molecules, whose runs had their own cutoff and k-meshes, with no correction. The electrons' responses are plain r²SCAN's. The spectrum is of independent electrons on a finer mesh, with the empty bands raised by HSE06's shift. Tauc's line is fitted where α is 100,000 to 400,000 per cm. The index is at 1550 nm, from that spectrum alone. The index leaves out the defects' absorption, below the Tauc gap or under 0.25 eV in r²SCAN. From that cut up to the foot of the range of Tauc's fit, or to 0.2 eV above the cut if that is higher, ε₂ is capped by a curve of Tauc's form, (1 − cut/E)², which is scaled to meet the spectrum there, so that ε₂ falls to zero with no step. That shape is a choice. The index's standard error holds the cut and the cap still. A nearly gapless cell's index can be a fifth from the others'.", "check_against_measurements": {"summary": "Against measurements on chalcogenide films and glasses, this method's mean error, and its root-mean-square error in a change, were: density 3% low and 4% (32 cases, and 1 with no value); Young's modulus 14% low and 20% (32 cases); index 7% high and 11% (18 cases); dielectric constant κ 4% high and 24% (8 cases, and 2 with no value); Tauc gap 22% low and 29% (27 cases). Over amorphous materials of all sorts, they were 1% high and 2% for 50 bond lengths, and 1% high and 13% for 53 coordination numbers. Between like materials the Tauc gap did no better than predicting no change. There were too few cases to judge dielectric constant κ. No formation energy or thermal conductivity was compared. The check didn't have the cap on the spectrum, so the errors with that are untested.", "properties": {"density": {"bar": "met", "least_change_taken_as_resolved": "10%"}, "Young's modulus": {"bar": "missed, with an error in a change of 20%, against a bar of 13% and 44% for predicting no change", "least_change_taken_as_resolved": "22%"}, "refractive index": {"bar": "missed, with an error in a change of 11%, against a bar of 3.5% and 22% for predicting no change", "least_change_taken_as_resolved": "13%"}, "mean bond length": {"bar": "missed, with an error in a change of 2.7% among films, against a bar of 2% and 22% for predicting no change", "least_change_taken_as_resolved": "4%"}, "mean coordination number": {"bar": "missed, with an error in a change of 13% (15% among films), against a bar of 10% and 69% for predicting no change", "least_change_taken_as_resolved": "17%"}}, "failed": {"Tauc gap, between like materials": "an error in a change of 29%, against a bar of 9% and 24% for predicting no change"}}, "density_g_per_cm3": {"mean": 4.705, "standard_error": 0.031, "cells": 6}, "youngs_modulus_gpa": null, "refractive_index": {"mean": 3.581, "standard_error": 0.071, "cells": 4}, "static_dielectric_constant": {"mean": 18.309, "standard_error": 1.89, "cells": 2}, "tauc_gap_ev": {"mean": 0.822, "standard_error": 0.028, "cells": 4}, "mean_coordination": {"mean": 2.957, "standard_error": 0.016, "cells": 6}, "mean_bond_length_angstrom": {"mean": 2.577, "standard_error": 0.011, "cells": 6}, "formation_energy_ev_per_atom": {"mean": 0.059, "standard_error": 0.001, "cells": 6}, "reuss_lower_bound_on_youngs_modulus_gpa": null, "neighbours": {"Ge": {"Ge": {"number": 0.638, "median_distance_angstrom": 2.53}, "Si": {"number": 0.493, "median_distance_angstrom": 2.431}, "Te": {"number": 2.37, "median_distance_angstrom": 2.703}}, "Si": {"Ge": {"number": 0.453, "median_distance_angstrom": 2.431}, "Si": {"number": 1.267, "median_distance_angstrom": 2.365}, "Te": {"number": 2.287, "median_distance_angstrom": 2.537}}, "Te": {"Ge": {"number": 1.048, "median_distance_angstrom": 2.703}, "Si": {"number": 1.099, "median_distance_angstrom": 2.537}, "Te": {"number": 0.064, "median_distance_angstrom": 3.006}}}, "spectrum": {"note": "Near and below the gap it includes the defect states that so fast a quench leaves. There one cell's transition can dominate, and so coarse a mesh can exaggerate it.", "photon_energy_ev": [0.3, 0.8, 1.3, 1.8, 2.3, 2.8, 3.3, 3.8], "epsilon_2": [0.0, 2.002, 4.477, 6.389, 8.815, 10.802, 11.988, 12.815]}, "each_cells_hse06_gap_between_levels_at_gamma_ev": [0.505, 0.863, 0.869, 0.5], "hse06_shift_of_the_spectrum_ev": 0.322, "each_cells_refractive_index": [3.443, 3.522, 3.774, 3.578], "notes_on_the_results": {"why_null": "Values of youngs_modulus_gpa and reuss_lower_bound_on_youngs_modulus_gpa that aren't known to be sound are left out.", "remarks": ["Cell 1 gave no response to a field. Its gap in r²SCAN is under 0.25 eV on the spectrum's finer mesh, which is too narrow for a finite field, and its response is left out.", "Cell 4 gave no response to a field. Its gap in r²SCAN is under 0.25 eV, which is too narrow for a finite field.", "HSE06's highest filled and lowest empty levels at Γ may be a defect's.", "HSE06's shift is how much further apart it puts the six levels on each side of the gap, on average, than r²SCAN does.", "Tauc's line is fitted to the cells' mean r²SCAN spectrum of independent electrons, raised by HSE06's shift, where α is 100,000 to 400,000 cm⁻¹.", "The cells that have a spectrum have a mean density of 4.682 g/cm³.", "The index depends on the place and the shape of its cut. With a linear ramp from 0.2 eV below the cut to 0.2 eV above it, in place of the cap, it would be 3.736."]}, "run_times": ["melt and quench on a learned NEP in LAMMPS, and an anneal on PET-MAD-S 1.6, 6 runs (100 atoms): 1,229 to 1,580 s each on 4 vCPUs (AMD EPYC).", "r²SCAN+rVV10 relaxation in VASP, 6 runs (100 atoms): 597 to 1,730 s each on 16 vCPUs (AMD EPYC).", "r²SCAN response to a field in VASP, 3 runs (100 atoms): 1,087 to 6,137 s each on 16 vCPUs (AMD EPYC, Intel Xeon).", "r²SCAN+rVV10 force constants in VASP, 3 runs (100 atoms): 604 to 1,186 s each on 16 vCPUs (AMD EPYC).", "r²SCAN+rVV10 elastic constants in VASP, 6 runs (100 atoms): 767 to 1,756 s each on 16 vCPUs (AMD EPYC, Intel Xeon).", "HSE06 levels in VASP, 4 runs (100 atoms): 194 to 283 s each on 16 vCPUs (AMD EPYC).", "r²SCAN optical spectrum in VASP, 4 runs (100 atoms): 421 to 992 s each on 16 vCPUs (AMD EPYC, Intel Xeon).", "r²SCAN response to a field in VASP, with no result: 125 s on 16 vCPUs (AMD EPYC)."]}